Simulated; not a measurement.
{"formula": "SmCoSi3", "space_group": "I4mm", "property": "Bader charges", "method": {"name": "r²SCAN, with Bader's analysis of the density", "program": "our DFT code", "known_error": "In our tests on ten compounds of lanthanides with 4f in the core, our DFT code's charge on the lanthanide was 0.03 to 0.08 e higher than VASP's, and no other element's differed by more."}, "notes": ["Sites are numbered by element in the order of the structure's list, and are given only where an element's atoms differ by 0.05 e or more.", "A Bader charge is not an oxidation state: in a salt it's usually smaller, and in an alloy it also counts how the atoms share the space.", "Our own script averages the atoms' charges, and gives any maximum of the density on a bond between two like atoms of a non-metal or metalloid to those atoms.", "Electrons between the atoms, as in an electride, count as an atom's unless the density has a maximum there.", "The remaining notes are on the crystal's structure and ground state.", "Sm is calculated as trivalent, with its 4f electrons held in the core, so their moment and levels are left out. Its PAW file is pslibrary's, regenerated with an added f projector that was set by agreement with VASP."], "caution": "The crystal's structure or ground state is in some doubt; see the notes after the results.", "structure": {"cell": {"a": 4.082, "c": 9.529}, "sites": [["Sm", "2a", 0, 0, 0], ["Co", "2a", 0, 0, 0.343], ["Si", "2a", 0, 0, 0.5765], ["Si", "4b", 0, 0.5, 0.243]], "relaxed_in": "r²SCAN", "starting_structure": "a calculated one from the Materials Project"}, "values": {"mean_charges_e": {"Sm": 1.55, "Co": -1.02, "Si": -0.18}, "charges_of_unlike_sites_e": {"Si1": -0.55, "Si2": 0.01}, "mean_basin_volumes_Å3": {"Sm": 17.0, "Co": 14.8, "Si": 15.9}}, "ground_state": {"method": "r²SCAN", "program": "our DFT code", "energy_above_hull_meV_per_atom": 0, "magnetic_order_without_4f_moments": "none"}, "notes_on_the_results": {"notes": ["The remaining notes are on the crystal's structure and ground state.", "Learned potentials relaxed some other structures of this formula and put them higher, and DFT didn't calculate them, so one may still be lower."]}, "run_times": {"this_property": ["Our DFT code, r²SCAN single point with Bader charges (5 atoms, 1,152 k-points): 17 s on 4 vCPUs (AMD EPYC)."]}}